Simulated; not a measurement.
{"formula": "Ag8GeTe6", "space_group": "P1", "property": "orbital make-up of the electronic states", "method": {"name": "r²SCAN+rVV10, with Löwdin's projections of the states", "program": "our DFT code", "known_error": "In our tests on 61 crystals, our DFT code and VASP agreed within 0.05 eV on a centre and 1 point on a share nine times in ten, but another choice of orbitals often changes a share by 10 to 60% of itself, and typically moves a centre by 0.1 eV, or by 0.3 for an early metal's d and 0.7 for a metal's p."}, "notes": ["Our DFT code projects the states on free atoms' orbitals, made orthogonal by Löwdin's method, and our own script averages over energy, so counts and shares are approximate.", "A shell's centre is the mean energy of the middle 80% of its filled states, over all its element's atoms, and its marks are the means around their 10% and 90% points. Its count includes its share of the bonds, so a formally empty shell has one too.", "Energies are from the valence-band top, and states are counted down to −12 eV, or −17 for Ge 4s, Ge 4p, Te 5s and Te 5p. A shell may have gaps between its marks, so its centre is a mean and needn't be a level. Weight in a distant band can pull a mark far out, and the centre too.", "The shares of the highest filled and the lowest empty state are means over any states that are degenerate with them. Those within 0.3 eV can differ, since a flatter band nearby can outweigh that state.", "The rest of the states lies in shells that aren't named, such as most elements' outer s, or in no orbital, as between the atoms. Most metals' empty p shells aren't projected on, so their neighbours' counts and shares take in part of that weight.", "These states are calculated without spin–orbit coupling, which would split Te 5p.", "The remaining notes are on the crystal's structure and ground state.", "r²SCAN+rVV10 puts Cu's and Ag's filled d levels too high, so such a compound's gap is typically 0.6 to 1.1 eV too narrow, and can close."], "caution": "The crystal's structure or ground state is in some doubt; see the notes after the results.", "values": {"filled_shells": {"Ag 4d": {"electrons_per_atom": 9.9, "centre_eV": -4.25, "lower_mark_eV": -5.3, "upper_mark_eV": -3.0}, "Ge 4s": {"electrons_per_atom": 1.4, "centre_eV": -9.71, "lower_mark_eV": -12.9, "upper_mark_eV": -6.0}, "Ge 4p": {"electrons_per_atom": 2.5, "centre_eV": null, "lower_mark_eV": null, "upper_mark_eV": -1.9}, "Te 5s": {"electrons_per_atom": 1.8, "centre_eV": -11.3, "lower_mark_eV": -12.4, "upper_mark_eV": -6.1}, "Te 5p": {"electrons_per_atom": 4.6, "centre_eV": -2.83, "lower_mark_eV": -5.6, "upper_mark_eV": -0.6}}, "shares_within_0.3_eV_of_the_valence_band_top_percent": {"Te 5p": 76, "Ag 4d": 18, "Te 5s": 1, "the rest": 5}, "shares_within_0.3_eV_of_the_conduction_band_bottom_percent": {"Te 5p": 54, "Ge 4s": 21, "Ag 4d": 7, "Te 5s": 4, "Ge 4p": 2, "the rest": 12}, "shares_of_the_highest_filled_state_percent": {"Te 5p": 78, "Ag 4d": 18, "Ge 4p": 1, "the rest": 2}, "shares_of_the_lowest_empty_state_percent": {"Te 5p": 58, "Ge 4s": 21, "Ag 4d": 8, "Te 5s": 3, "the rest": 9}}, "structure": {"cell": {"a": 8.013, "b": 8.069, "c": 8.037, "alpha": 61.25, "beta": 61.92, "gamma": 62.64}, "sites": [["Ag", "1a", 0, 0, 0], ["Ag", "1a", 0.0297, 0.349, 0.4542], ["Ag", "1a", 0.1391, 0.2109, 0.125], ["Ag", "1a", 0.4197, 0.8034, 0.2229], ["Ag", "1a", 0.5614, 0.9651, 0.4008], ["Ag", "1a", 0.7107, 0.9826, 0.8564], ["Ag", "1a", 0.7632, 0.181, 0.4288], ["Ag", "1a", 0.9692, 0.7615, 0.4186], ["Ge", "1a", 0.5534, 0.4928, 0.9339], ["Te", "1a", 0.1051, 0.9428, 0.5273], ["Te", "1a", 0.4255, 0.3868, 0.3184], ["Te", "1a", 0.4225, 0.8735, 0.8261], ["Te", "1a", 0.4374, 0.3601, 0.7906], ["Te", "1a", 0.826, 0.6988, 0.1994], ["Te", "1a", 0.9325, 0.4058, 0.8217]], "relaxed_in": "r²SCAN+rVV10", "starting_structure": "a calculated one from the Alexandria database"}, "ground_state": {"method": "r²SCAN+rVV10", "program": "our DFT code", "energy_above_hull_meV_per_atom": 14, "magnetic_order": "none"}, "notes_on_the_results": {"notes": ["Part of Ge 4p lies far down, among the s bands, which pull its lower mark down to −11.4 eV, and can pull its centre too, which comes out at −5.04 eV, so neither is given as a value.", "The remaining notes are on the crystal's structure and ground state.", "The crystal's relaxation moved far from the starting structure.", "The crystal lies 14 meV per atom above another structure of this formula, one built by analogy with a form of Ag₈GeS₆, in space group Pna2_1.", "The ground state's band edges weren't searched for again with spin–orbit coupling, so its gap with that may be too wide."]}, "run_times": {"this_property": ["Our DFT code, r²SCAN+rVV10 single point with density of states (15 atoms, 5×5×5 k-mesh, 9×9×9 k-mesh for the density of states): 6.3 min on 16 vCPUs (Intel Xeon)."]}}